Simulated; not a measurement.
{"series": "Ru(chd)(CO)3* (chd is 1,3-cyclohexadiene, C6H8), on the clean faces of conductors", "what_changes": "the face", "about": "These values are gathered from the members' own records, and the series may have further members that aren't given here. A pair of members is compared in the methods that have both. The methods disagree on it if two put it in opposite orders, each by more than any stated margin, and it's otherwise too close to tell if one is within that margin. Signs are counted likewise. A percentage is null where the mean size is within the margin. Agreement between methods doesn't show that they're right.", "quantities": [{"quantity": "the energy of Ru(chd)(CO)3(g) → Ru(chd)(CO)3*, in eV", "methods_and_checks": ["Plane-wave PAW DFT. rev-vdW-DF2 made the structures and vibrations, from starts that learned potentials proposed, and r²SCAN+rVV10, optB88-vdW and RPBE are single points on those structures. optB88-vdW is close kin to rev-vdW-DF2, so their agreement shows little, and RPBE has no dispersion, so it binds large fragments too weakly. A star marks what is adsorbed. Each fragment is alone in its cell on a clean face, where a film that grows is crowded and rough. Energies are electronic, with no zero-point energy unless they say so. Against 9 binding energies of H, O and small molecules on Ru, Rh and Ir, derived from measurements, the mean absolute error was 0.33 eV (29% of the mean size) in rev-vdW-DF2, 0.49 (43%) in r²SCAN+rVV10, 0.33 (29%) in optB88-vdW and 0.29 (25%) in RPBE. In rev-vdW-DF2, all of them were too strong. RPBE's error is mostly that of NH₃ and two alkanes, which it binds too weakly or not at all. In rev-vdW-DF2, 7 differences between them of over 0.2 eV (0.61 on average) were 25% off, and 100% had the right sign. So rev-vdW-DF2 missed our pass mark (0.2 eV and 25%, with differences under 50% off and 85% right in sign). Trends between faces are barely tested. No measured case had a halogen, a precursor or a large ligand, or was on Mo or a compound. In all 26 whole reactions that were checked against tabulated enthalpies (of metal halides, carbonyls and RuO₄), all four methods put the way from the gaseous precursor to the film too far uphill, by a mean 1.6 to 1.9 eV a molecule (47% to 57% of the mean size). Their spread doesn't show this error, and how it's shared among the steps is unknown."], "members": [{"member": "CsCl-type RuSi(110)", "rev-vdW-DF2": -1.83, "r²SCAN+rVV10": -2.0, "optB88-vdW": -1.84, "RPBE": 0.1}, {"member": "Ru(0001)", "rev-vdW-DF2": -3.74, "r²SCAN+rVV10": -4.39, "optB88-vdW": -3.45, "RPBE": -1.2}, {"member": "Ru(10-11)", "note": "In DFT 1 of its 4 starts didn't stay whole, and the lowest of those became Ru(chd)(CO)2* + CO*, so this minimum may be a high and short-lived one, whose energy is no guide to how strongly the face binds it.", "rev-vdW-DF2": -4.48, "r²SCAN+rVV10": -5.22, "optB88-vdW": -4.17, "RPBE": -1.57}, {"member": "Ru(10-15)", "note": "In DFT 1 of its 5 starts didn't stay whole, and the lowest of those became Ru(chd)(CO)2* + CO*, so this minimum may be a high and short-lived one, whose energy is no guide to how strongly the face binds it.", "rev-vdW-DF2": -4.4, "r²SCAN+rVV10": -5.06, "optB88-vdW": -4.28, "RPBE": -1.91}, {"member": "RuAl(100)", "rev-vdW-DF2": -1.51, "r²SCAN+rVV10": -1.51, "optB88-vdW": -1.68, "RPBE": 0.05}, {"member": "RuAl(110)", "rev-vdW-DF2": -3.78, "r²SCAN+rVV10": -4.35, "optB88-vdW": -3.54, "RPBE": -1.34}], "agreement": {"margin": 0.05, "all methods but RPBE": {"on_each_member's_sign": {"agree": 6, "disagree": 0}, "on_each_pair's_order": {"agree": 13, "disagree": 1, "too_close_to_tell": 1}}, "all methods": {"on_each_member's_sign": {"agree": 4, "disagree": 1, "too_close_to_tell": 1}, "on_each_pair's_order": {"agree": 12, "disagree": 1, "too_close_to_tell": 2}}, "r²SCAN+rVV10 against rev-vdW-DF2": {"on_each_member's_sign": {"agree": 6, "disagree": 0}, "on_each_pair's_order": {"agree": 14, "disagree": 0, "too_close_to_tell": 1}, "mean_difference": -0.465, "mean_absolute_difference_as_percent_of_the_mean_size": 14.1, "mean_absolute_difference_in_changes_between_members_as_percent_of_their_mean_size": 23.2}, "optB88-vdW against rev-vdW-DF2": {"on_each_member's_sign": {"agree": 6, "disagree": 0}, "on_each_pair's_order": {"agree": 13, "disagree": 1, "too_close_to_tell": 1}, "mean_difference": 0.13, "mean_absolute_difference_as_percent_of_the_mean_size": 5.8, "mean_absolute_difference_in_changes_between_members_as_percent_of_their_mean_size": 15.1}, "RPBE against rev-vdW-DF2": {"on_each_member's_sign": {"agree": 4, "disagree": 1, "too_close_to_tell": 1}, "on_each_pair's_order": {"agree": 12, "disagree": 1, "too_close_to_tell": 2}, "mean_difference": 2.31, "mean_absolute_difference_as_percent_of_the_mean_size": 70.3, "mean_absolute_difference_in_changes_between_members_as_percent_of_their_mean_size": 38.2}}}]}